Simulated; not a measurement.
{"formula": "CaZrO3", "space_group": "Pnma", "property": "shifts of the vibrations at Γ with pressure", "method": {"name": "harmonic modes at Γ, from force constants by perturbation theory in r²SCAN, in cells with 2% less and more volume, with the shape and atoms relaxed", "program": "The DFT code, with our own scripts for the modes and their slopes", "known_error": "In our tests on 14 insulators without moments, half of 62 measured slopes, all under 10 cm⁻¹ per GPa, were met within 0.4, and nine in ten within 1.1."}, "notes": ["A Grüneisen parameter is −d ln ν/d ln V, and a slope is that times the frequency over the bulk modulus, both at zero pressure and 0 K.", "In our tests, two codes' Grüneisen parameters differed by up to 0.15 for lines above 170 cm⁻¹, and mostly by up to 0.4 for those from 90 to 150, and none under 90 was compared. For a line near 90 cm⁻¹ that pressure softens fast, they were −5.9 and −4.4.", "Polar modes are taken at their transverse frequencies.", "The remaining notes are on the crystal's structure and ground state.", "The gap in r²SCAN is typically 20 to 30% too narrow, by our tests."], "caution": "The crystal's structure or ground state is in some doubt; see the notes after the results.", "structure": {"cell": {"a": 5.77, "b": 8.013, "c": 5.579}, "sites": [["Ca", "4c", 0.0516, 0.25, 0.4861], ["Zr", "4a", 0, 0, 0], ["O", "4c", 0.4583, 0.25, 0.6079], ["O", "8d", 0.2002, 0.5573, 0.6976]], "relaxed_in": "r²SCAN", "starting_structure": "a measured one from the Crystallography Open Database"}, "values": {"highest_mode_slope_cm-1_per_GPa": 4.7, "highest_mode_gruneisen_parameter": 1.0, "least_gruneisen_parameter_of_modes_from_50_cm-1": 0.3, "modes": [{"frequency_cm-1": 103, "symmetry": "Au", "allowed_in": "neither Raman nor infrared", "gruneisen_parameter": 0.3, "slope_cm-1_per_GPa": 0.2, "kinetic_energy_and_motion": "Zr 54%, O 35%"}, {"frequency_cm-1": 139, "symmetry": "Ag", "allowed_in": "Raman", "gruneisen_parameter": 3.3, "slope_cm-1_per_GPa": 2.8, "kinetic_energy_and_motion": "O 71%, Ca 29%"}, {"frequency_cm-1": 186, "symmetry": "Ag", "allowed_in": "Raman", "gruneisen_parameter": 2.13, "slope_cm-1_per_GPa": 2.4, "kinetic_energy_and_motion": "Ca 93%"}, {"frequency_cm-1": 263, "symmetry": "Ag", "allowed_in": "Raman", "gruneisen_parameter": 2.23, "slope_cm-1_per_GPa": 3.6, "kinetic_energy_and_motion": "Ca 73%, O 27%"}, {"frequency_cm-1": 292, "symmetry": "Ag", "allowed_in": "Raman", "gruneisen_parameter": 1.13, "slope_cm-1_per_GPa": 2.0, "kinetic_energy_and_motion": "O 99%"}, {"frequency_cm-1": 366, "symmetry": "Ag", "allowed_in": "Raman", "gruneisen_parameter": 2.27, "slope_cm-1_per_GPa": 5.1, "kinetic_energy_and_motion": "O 97%"}, {"frequency_cm-1": 435, "symmetry": "Ag", "allowed_in": "Raman", "gruneisen_parameter": 1.06, "slope_cm-1_per_GPa": 2.8, "kinetic_energy_and_motion": "O 100%"}, {"frequency_cm-1": 550, "symmetry": "Ag", "allowed_in": "Raman", "gruneisen_parameter": 1.67, "slope_cm-1_per_GPa": 5.6, "kinetic_energy_and_motion": "O 100%; stretches Zr–O"}, {"frequency_cm-1": 750, "symmetry": "B2g", "allowed_in": "Raman", "gruneisen_parameter": 0.99, "slope_cm-1_per_GPa": 4.6, "kinetic_energy_and_motion": "O 100%; stretches Zr–O"}, {"frequency_cm-1": 770, "symmetry": "B3g", "allowed_in": "Raman", "gruneisen_parameter": 1.0, "slope_cm-1_per_GPa": 4.7, "kinetic_energy_and_motion": "O 100%; stretches Zr–O"}], "other_modes_as_cm-1_and_gruneisen_parameter": [[91, 3.7], [125, 1.4], [132, 1.9], [140, 1.6], [144, 1.0], [160, 3.1], [173, 2.08], [174, 1.44], [181, 2.0], [191, 0.8], [192, 1.73], [192, 1.84], [209, 1.74], [213, 1.5], [213, 2.52], [214, 1.61], [227, 1.17], [243, 2.52], [244, 1.81], [254, 1.13], [272, 2.23], [272, 2.51], [279, 1.9], [282, 0.7]], "bulk_modulus_GPa": 163, "percent_change_of_axes_for_1_percent_of_volume": {"a": 0.28, "b": 0.36, "c": 0.35}}, "measured": ["Measured: bulk modulus 154 GPa (high-pressure diffraction).", "Measured: bulk modulus 154 GPa (GdFeO3-type perovskite, isothermal, from high-pressure compression).", "Measured: bulk modulus 154 GPa."], "ground_state": {"method": "r²SCAN", "program": "dft", "energy_above_hull_meV_per_atom": 0, "magnetic_order": "none"}, "notes_on_the_results": {"notes": ["23 more frequencies, from 307 to 707 cm⁻¹, aren't listed.", "A separate calculation of its harmonic spectrum, by frozen waves, found no imaginary mode at its own wavevectors.", "The remaining notes are on the crystal's structure and ground state.", "Learned potentials relaxed some other structures of this formula and put them higher, and DFT didn't calculate them, so one may still be lower."]}, "run_times": {"this_property": ["r²SCAN relaxation in a fixed cell, 6 runs (20 atoms, 150 k-points): from 7 s (1 step) to 66 s (5 steps) on 16 vCPUs, summing to 3.4 min.", "r²SCAN DFPT Γ-point phonons with their ground state, 3 runs (20 atoms, 36 k-points): 3.0 to 3.6 min each on 16 vCPUs (AMD EPYC), summing to 9.8 min.", "Together these used 3.5 vCPU-hours."]}}